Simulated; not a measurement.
{"formula": "Sr3Pd20P6", "space_group": "Fm-3m", "property": "plasma frequency and Fermi velocity", "method": {"name": "r²SCAN", "program": "The DFT code and BoltzTraP2 26.3.1", "known_error": "In our tests on 28 metals, its plasma frequencies missed the measured ones by 13% in the median and were mostly too high, most of all in the magnets Fe and FeSn, at 1.7 and 2.6 times the measured."}, "notes": ["BoltzTraP2 interpolated the bands from 286 irreducible k-points. The sums over the Fermi surface are at 300 K, without spin–orbit coupling. The plasma frequency is Drude's, unscreened. All electrons are taken to have one mean free path λ, which isn't calculated. Correlations that make electrons heavier are left out."], "structure": {"cell": {"a": 12.303}, "sites": [["Sr", "4a", 0, 0, 0], ["Sr", "8c", 0.25, 0.25, 0.25], ["Pd", "32f", 0.3878, 0.3878, 0.3878], ["Pd", "48h", 0, 0.1737, 0.1737], ["P", "24e", 0.2628, 0, 0]], "relaxed_in": "r²SCAN", "starting_structure": "a calculated one from the Alexandria database"}, "values": {"plasma_frequency_eV": 2.64, "rms_fermi_velocity_1e5_m_per_s": 3.56, "resistivity_times_mean_free_path_1e-16_ohm_m2": 27.3}, "ground_state": {"method": "r²SCAN", "program": "dft", "energy_above_hull_meV_per_atom": 35, "magnetic_order": "none"}, "notes_on_the_results": {"notes": ["On their own k-mesh, these sums have 0.34 states per eV and atom at the Fermi level."]}, "run_times": {"this_property": ["r²SCAN single point with band energies, 9 runs (29 atoms, 5×5×5 k-mesh): from 18 s (bands at 16 k-points) to 5.7 min (bands at 320 k-points) on 16 vCPUs (Intel Xeon), summing to 22 min.", "BoltzTraP2, band interpolation and Boltzmann transport, 5 runs (29 atoms, 7 bands): from 2 s (16 irreducible k-points) to 5 s (286 irreducible k-points) on 4 vCPUs (Intel Xeon), summing to 15 s.", "Together these used 5.9 vCPU-hours."]}}